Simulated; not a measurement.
{"formula": "CsAuSe", "space_group": "Cmcm", "property": "effective masses", "method": {"name": "r²SCAN+rVV10 without spin–orbit coupling or phonons, as the bare bands' conductivity masses, averaged over each edge's carriers at 300 K", "program": "The DFT code and BoltzTraP2 26.3.1", "known_error": "In our tests against HSE06 with spin–orbit coupling, r²SCAN's mean masses were 8% off for the electrons of 12 semiconductors and 13% off for the holes of nine, which were mostly too light."}, "notes": ["A carrier's mass is the harmonic mean over directions.", "The distance to the next band is the least at one k-point, among the states within 0.1 eV of the edge.", "Spin–orbit coupling on its heavy atoms can change the masses markedly.", "Coordinates of k are in the reciprocal axes of the conventional cell.", "The remaining notes are on the crystal's structure and ground state.", "The gap in r²SCAN+rVV10 is typically 20 to 30% too narrow, by our tests.", "With spin–orbit coupling a gap in r²SCAN+rVV10 is usually too narrow, so it needn't be nearer the real one than the gap without."], "caution": "The crystal's structure or ground state is in some doubt; see the notes after the results.", "structure": {"cell": {"a": 7.095, "b": 8.64, "c": 6.821}, "sites": [["Cs", "4c", 0, 0.3722, 0.25], ["Au", "4a", 0, 0, 0], ["Se", "4c", 0, 0.799, 0.25]], "relaxed_in": "r²SCAN+rVV10", "starting_structure": "a measured one from the Crystallography Open Database"}, "values": {"electron_mass_mₑ": 0.39, "electron_masses_by_direction_mₑ": {"along c": 0.29, "along b": 0.3, "along a": 1.1}, "electron_density_of_states_mass_mₑ": 0.7, "effective_density_of_conduction_states_at_300_K_per_cm3": 1.5e+19, "conduction_bottom_at": "near k = (0, 0.17, 0)", "distance_to_the_next_conduction_band_eV": 0.13, "hole_mass_mₑ": 0.94, "hole_masses_by_direction_mₑ": {"along c": 0.57, "along a": 0.88, "along b": 3.4}, "hole_density_of_states_mass_mₑ": 1.1, "effective_density_of_valence_states_at_300_K_per_cm3": 2.9e+19, "valence_top_at": "zone-boundary point k = (0, 1, 0)", "distance_to_the_next_valence_band_eV": 1.2}, "ground_state": {"method": "r²SCAN+rVV10", "program": "dft", "energy_above_hull_meV_per_atom": 0, "magnetic_order": "none"}, "notes_on_the_results": {"notes": ["The remaining notes are on the crystal's structure and ground state.", "Learned potentials relaxed some other structures of this formula and put them higher, and DFT didn't calculate them, so one may still be lower."]}, "run_times": {"this_property": ["r²SCAN+rVV10 single point with band energies, 2 runs (6 atoms, 48 k-points): 8 s (bands at 1 k-point) and 11 s (bands at 48 k-points) on 4 vCPUs (AMD EPYC).", "r²SCAN+rVV10 single point with band energies, 5 runs (6 atoms, 48 k-points): from 7 s (bands at 260 k-points) to 14 s (bands at 320 k-points) on 16 vCPUs (AMD EPYC), summing to 45 s.", "BoltzTraP2, band interpolation and Boltzmann transport (6 atoms, 4 bands, 777 irreducible k-points): 20 s on 4 vCPUs (AMD EPYC).", "Together these used 15 vCPU-minutes."]}}